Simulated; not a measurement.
{"material": "amorphous Zr₆₄Si₃₆", "nominal_atomic_percent": {"Si": 36.0, "Zr": 64.0}, "how_its_cells_were_made": "The learned potential PET-MAD-S 1.6 cooled 6 melts of about 100 atoms (starting temperature 2600 to 2800 K) at 28 to 31 K/ps, with its pressure corrected to DFT's, to 45% of their starting temperature, and then to 300 K in a few ps. VASP, in r²SCAN at one k-point, without spin, then relaxed each glass's atoms and volume at 0 K. So fast a quench leaves more disorder than a real glass has, and the composition may really crystallise or unmix.", "cells": 6, "density": {"method": "The volume that VASP's r²SCAN gave after the learned potential's quench.", "known_error": "Against 31 measured amorphous metals it was 3% high on average, and its root-mean-square error in a change was 9%.", "g_per_cm3": 5.75}, "resistivity": {"method": "Calculated by the Kubo–Greenwood formula, in r²SCAN without spin, by our plane-wave PAW DFT code, at 500 eV on a shifted 3×3×3 mesh. The formula's delta function is broadened to a half-width of 0.1 eV at 1/e of its height. The cells' conductivities are averaged over the axes and then over the cells. The structure is VASP's relaxed one, with no thermal motion, so the temperature enters only by the Fermi function. Spin–orbit coupling, localisation beyond the cell, and a real sample's impurities, voids and surfaces are left out.", "known_error": "It narrowly missed our bar on 93 measured amorphous metals with under 40% of Mn, Fe and Co. It was about 10% low on average, and the root-mean-square error of the logarithm was 26% (32% among films), against 53% for one constant. By a split made afterwards, the 71 that are based on transition metals give 21% against 28%, with 83% of clearly different pairs in the right order, where our bar is 85%. All ten that measure over 300 µΩ cm came out at 0.4 to 0.7 of that. Only one of the 93 held nitrogen, and none was a boride or phosphide of an early transition metal.", "numerical_tests": "In tests on other cells, a 4×4×4 mesh moved seven resistivities by −2 to +7%. In PBEsol, 200 atoms moved three glasses' by about 1%, and raised a better conductor's by 19%. Our own sum on VASP's matrix elements agreed within 3% in three cells, in r²SCAN and PBEsol.", "cautions": ["Some of these results are doubtful; see the notes after them."], "at_300_k_microohm_cm": 214.0, "its_standard_error_over_the_cells": 2.0, "by_cell_microohm_cm": {"1": 216.0, "2": 216.0, "3": 212.0, "4": 214.0, "5": 204.0, "6": 221.0}, "at_other_broadenings_microohm_cm": {"0.05 eV": 219.0, "0.2 eV": 207.0, "0.4 eV": 200.0}, "notes_on_the_results": {"cautions": ["In cells 1 and 6, the program found no broadening at which the conductivity is level at 300 K.", "The ten checked alloys that were calculated at over 200 µΩ cm came out at 0.5 to 1.4 of their measured values, and mostly too low."]}}, "thermal_conductivity": {"method": "The electrons' part is from the same Kubo–Greenwood sums, in r²SCAN without spin, by our plane-wave PAW DFT code. The vibrations' part is by the harmonic theory of Allen and Feldman, in r²SCAN without spin, by our plane-wave PAW DFT code. That relaxed the atoms of cells 1 and 2 again, and found the force constants by perturbation theory, at 500 eV and Γ with the levels smeared by 0.2 eV. They were interpolated to 4×4×4 wavevectors, and the theory's delta function was given a standard deviation of 0.57 meV. The structure is frozen at every temperature. Anharmonicity and the long free paths of sound waves are left out.", "known_error": "It failed our check on 17 totals from laboratories, with a root-mean-square error of the logarithm of 44%, against 42% for a guess from one resistivity for all. Without one paper's three Fe–Sn films, whose values are indirect, those are 27 and 39%. By a split made afterwards, the seven non-magnetic ones, all bulk glasses of Zr or Pd, give 9 and 15%, but are too few to judge by. The electrons' part has the resistivity's error. In five non-magnetic glasses the vibrations' part was 0.4 to 0.8 of what the measured total leaves after the Wiedemann–Franz law. Only room temperature was compared.", "cautions": ["Some of these results are doubtful; see the notes after them."], "total_at_300_k_w_per_m_k": 3.95, "electrons_part_at_300_k_w_per_m_k": 3.45, "their_lorenz_number_v2_per_k2": 2.46e-08, "vibrations_part_at_300_k_w_per_m_k": 0.5, "total_by_temperature_w_per_m_k": {"100 K": 1.55, "150 K": 2.18, "200 K": 2.77, "250 K": 3.36, "300 K": 3.95, "400 K": 5.14, "500 K": 6.35, "600 K": 7.57}, "notes_on_the_results": {"cautions": ["In cell 2, some interpolated modes away from Γ are imaginary, and are left out."]}}, "thermopower": {"method": "The same Kubo–Greenwood sums, in r²SCAN without spin, by our plane-wave PAW DFT code.", "known_error": "It isn't converged in the mesh or the broadening, and halving or doubling that flipped its sign in about a third of 270 alloys. In three papers' nine glasses, eight of them based on Ca or Ga, its sign was right, and its root-mean-square error was 4 µV/K, against 6 for guessing zero. It didn't follow their changes with composition.", "at_300_k_microvolt_per_k": 1.3, "its_standard_error_over_the_cells": 1.0, "at_other_broadenings_microvolt_per_k": {"0.05 eV": 0.7, "0.2 eV": 1.9}}, "density_of_states": {"method": "Our sums over the same levels, in r²SCAN without spin, by our plane-wave PAW DFT code, each broadened by exp(−x²/s²) with s = 0.15 eV, and counting both spins.", "known_error": "It wasn't checked against measurements. A measured Sommerfeld coefficient is larger than the bare one, by the electrons' coupling to vibrations and spins.", "at_the_fermi_level_per_ev_and_atom": 0.71, "bare_sommerfeld_coefficient_mj_per_k2_and_mole_of_atoms": 1.7, "by_depth_below_the_fermi_level_per_ev_and_atom": {"0.5 eV": 0.9, "1 eV": 0.92, "1.5 eV": 0.72, "2 eV": 0.72, "2.5 eV": 0.82, "3 eV": 0.64, "3.5 eV": 0.51, "4 eV": 0.44, "4.5 eV": 0.42, "5 eV": 0.06, "5.5 eV": 0.0, "6 eV": 0.0, "6.5 eV": 0.03, "7 eV": 0.23, "7.5 eV": 0.19, "8 eV": 0.35}}, "thermodynamics": {"method": "Our harmonic sums over the modes of cells 1 and 2, in r²SCAN without spin, by our plane-wave PAW DFT code, at constant volume and with no part for electrons or spins.", "known_error": "They weren't checked against measurements. They leave out anharmonicity, expansion, the glass transition and the configurational entropy.", "heat_capacity_j_per_g_k": {"100 K": 0.202, "150 K": 0.267, "200 K": 0.302, "250 K": 0.321, "300 K": 0.333, "400 K": 0.346, "500 K": 0.352, "600 K": 0.356}, "vibrational_entropy_at_300_k_j_per_k_and_mole_of_atoms": 30.6, "zero_point_energy_mev_per_atom": 37.0}, "run_times": ["r²SCAN ground state and Kubo–Greenwood sums in our DFT code, 6 runs (100 atoms): 168 to 206 s each on 16 vCPUs (AMD EPYC).", "r²SCAN relaxation, perturbation theory and Allen–Feldman sums in our DFT code, 2 runs (100 atoms): 2,153 to 2,630 s each on 16 vCPUs (AMD EPYC)."]}